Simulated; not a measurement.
{"formula": "Co4ZnGa11", "space_group": "P2/m", "property": "relaxed structure and formation energy", "method": {"name": "r²SCAN", "program": "dft", "known_error": "On alloys and other crystals with few anions or none in our tests, it missed measured formation enthalpies by 0.05 eV per atom and volumes by 1.5% on average. Its competing phases and elements may have used any of our builds. Put on one zero, their energies agreed within 0.13 meV per atom in nine of ten, but about one magnetic run in fifty ended in another state."}, "notes": ["A learned potential took the relaxation's first steps, and DFT finished it. No distortion of lower symmetry was looked for, except any that an order of spins or orbitals brings, so the crystal may be unstable against one.", "The hull is built from a list of measured and predicted phases of these elements, in the same method. Most of those were relaxed by a learned potential and then loosely by DFT, which in a few left the potential's cell as it was.", "In our tests the cohesive energies of 22 transition metals missed by 0.4 eV per atom on average, and a compound carries its elements' errors in proportion.", "The states at the Fermi level are averaged over about 0.1 eV.", "A label such as Co1 counts that element's sites, in the structure's order.", "The formation energy is relative to ferromagnetic fcc Co (lower in r²SCAN than its usual form), hcp Zn and α-Ga.", "Our list of phases has no other structure of this formula, so none was compared.", "The relaxed crystal is itself among the listed phases, one from the Materials Project.", "r²SCAN puts the magnetic metals Cr, Fe and Co too low in energy beside many of their compounds, so one that has been made can seem unstable, most of all where that element is among its competing phases. In our tests, the formation energies of CoSb, Co₂P, Zr₂Co, HfCo₂, FeGe, FeSi and Cr₃Si lay about 0.1 to 0.2 eV per atom above measured ones, but those of Pt's alloys with Cr or Fe (CrPt₃, FePt, FePt₃ and Fe₃Pt) lay about as far below.", "This is the lowest state found from seven collinear starts."], "values": {"formation_energy_eV_per_atom": -0.19, "energy_above_hull_meV_per_atom": 0, "cohesive_energy_eV_per_atom": 3.42, "band_gap_eV": 0.0, "states_at_fermi_level_per_eV_per_atom": 0.35, "unenhanced_sommerfeld_coefficient_mJ_per_K2_per_mol_of_atoms": 0.83, "density_g_per_cm3": 7.28, "volume_Å3_per_atom": 15.23, "magnetic_order": "none", "dimensions_of_bonding": 3, "is_polar": false, "nearest_neighbours_Å": {"Co–Ga": 2.3, "Co–Zn": 2.41}, "neighbours": {"Co1": "7 Ga at 2.30 to 2.43 Å, 1 Zn at 2.41 Å and 1 Co at 2.69 Å", "Co2": "8 Ga at 2.34 to 2.47 Å and 1 Co at 2.75 Å", "Zn": "2 Co at 2.41 Å (180° apart) and 8 Ga (4 at 2.75 and 4 at 2.83 Å)", "Ga1, Ga2 and Ga3": "2 Co at 2.30 to 2.34 Å (180° apart) and 8 Ga at 2.80 to 2.91 Å", "Ga4": "3 Co (1 at 2.35, 1 at 2.42 and 1 at 2.43 Å), 5 Ga at 2.73 to 2.98 Å and 1 Zn at 2.75 Å", "Ga5": "3 Co (1 at 2.35, 1 at 2.46 and 1 at 2.47 Å), 4 Ga at 2.66 to 2.88 Å and 1 Zn at 2.83 Å"}, "lowest_mixture_of_other_formulas": [{"formula": "CoGa3", "space_group": "P4_2/mnm", "share_of_atoms": 0.5, "formation_energy_eV_per_atom": -0.187, "structure_is_from": "the Materials Project"}, {"formula": "Co2ZnGa5", "space_group": "P4_2/m", "share_of_atoms": 0.5, "formation_energy_eV_per_atom": -0.193, "structure_is_by_analogy": true}], "energy_above_that_mixture_meV_per_atom": 0}, "structure": {"cell": {"a": 6.18, "b": 6.32, "c": 6.237, "beta": 90.1}, "sites": [["Co", "2m", 0.1585, 0, 0.6478], ["Co", "2n", 0.3443, 0.5, 0.1569], ["Zn", "1a", 0, 0, 0], ["Ga", "1b", 0, 0.5, 0], ["Ga", "1g", 0.5, 0, 0.5], ["Ga", "1h", 0.5, 0.5, 0.5], ["Ga", "4o", 0.1497, 0.2357, 0.3391], ["Ga", "4o", 0.346, 0.254, 0.8506]], "relaxed_in": "r²SCAN", "before_relaxation": {"source": "a calculated one from the Materials Project", "space_group": "P2/m", "cell": {"a": 6.181, "b": 6.315, "c": 6.241, "beta": 90.09}, "sites": [["Co", "2m", 0.1586, 0, 0.6475], ["Co", "2n", 0.3441, 0.5, 0.157], ["Zn", "1a", 0, 0, 0], ["Ga", "1b", 0, 0.5, 0], ["Ga", "1g", 0.5, 0, 0.5], ["Ga", "1h", 0.5, 0.5, 0.5], ["Ga", "4o", 0.1492, 0.2363, 0.3397], ["Ga", "4o", 0.346, 0.2538, 0.851]]}}, "run_times": {"relaxation_and_ground_state": ["The learned potential PET-OMat, first guess at the structure, which DFT may not use (16 atoms): 15 s on 4 vCPUs (AMD EPYC).", "r²SCAN single point, 15 runs: from 20 s (16 atoms, 36 k-points, spin-polarised) to 6.1 min (16 atoms, 360 k-points, spin-polarised) on 4 vCPUs, summing to 28 min.", "r²SCAN relaxation, 2 runs (16 atoms, 150 k-points, spin-polarised, 6 steps): 2.9 to 4.5 min each on 4 vCPUs (Intel Xeon).", "r²SCAN single point with band energies (16 atoms, 200 k-points, bands at 281 k-points): 85 s on 4 vCPUs (Intel Xeon Platinum 8375C).", "Together these used 2.4 vCPU-hours."]}}